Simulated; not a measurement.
{"formula": "Fe3P", "space_group": "I-4", "property": "vacancy", "of": {"defect": "Fe vacancy", "site": ["Fe", "8g", 0.0121, 0.1422, 0.2465], "charge": 0}, "method": {"name": "r²SCAN supercell, relaxed in a fixed cell", "program": "dft", "known_error": "In 25 pure metals the vacancy's energy was 0.3 eV from the measured one on average and up to 1.1 eV off; no alloy or metallic compound was checked, and of magnetic compounds only two oxides, whose O vacancies were 0.3 and 0.9 eV too high."}, "notes": ["It is in a ferromagnetic supercell of 96 atoms that repeats every 10.1 Å.", "In the compound the chemical potential of Fe is at most its element's, and wherever it is lower, the vacancy costs less by as much.", "An element's sites are numbered in the order in which the structure lists them.", "The remaining notes are on the crystal's structure and ground state.", "r²SCAN can give a metal moments that are too large, or that the real one lacks, and can choose the wrong order."], "structure": {"cell": {"a": 9.115, "c": 4.377}, "sites": [["Fe", "8g", 0.0121, 0.1422, 0.2465], ["Fe", "8g", 0.0855, 0.5991, 0.0123], ["Fe", "8g", 0.1859, 0.7121, 0.4904], ["P", "8g", 0.0252, 0.2086, 0.7445]], "relaxed_in": "r²SCAN", "starting_structure": "a calculated one from the Materials Project"}, "values": {"formation_energy_with_its_atom_put_in_its_element_eV": 0.84, "the_same_with_no_atom_moved_eV": 1.02, "element_as": "ferromagnetic bcc Fe (space group Im-3m)", "change_of_net_moment_muB": -2.0}, "ground_state": {"method": "r²SCAN", "program": "dft", "energy_above_hull_meV_per_atom": 0, "magnetic_order": "ferromagnetic"}, "notes_on_the_results": {"notes": ["Of the sites that DFT relaxed, the cheapest is Fe1.", "Relaxing moves the nearest atoms: 4 P by up to 0.15 Å inwards; 3 Fe by 0.04 Å inwards on average.", "A learned potential (PET-OMat) gave DFT its first guesses, and found no other low minimum by pushing the atoms around this vacancy. Also relaxed: Fe3, 0.31 eV higher (its largest move is P's 0.19 Å); Fe2, 0.57 eV higher (its largest move is P's 0.26 Å). That comparison is only on the relaxation's coarser k-points."]}, "run_times": {"this_property": ["The learned potential PET-OMat, relaxations of a supercell with a vacancy (95 atoms, 3 defect positions): 57 s on 16 vCPUs (AMD EPYC).", "r²SCAN relaxation in a fixed cell, 4 runs (18 k-points, spin-polarised): from 4.7 min (96 atoms, 5 steps) to 11 min (95 atoms, 9 steps) on 16 vCPUs (AMD EPYC), summing to 30 min.", "r²SCAN single point, 4 runs (spin-polarised): from 3.5 min (16 atoms, 1,050 k-points) to 4.1 min (95 atoms, 18 k-points) on 16 vCPUs (AMD EPYC), summing to 15 min.", "r²SCAN single point (16 atoms, 108 k-points, spin-polarised): 25 s on 4 vCPUs (AMD EPYC).", "r²SCAN single point, 2 runs (175 k-points, spin-polarised): 21 min (95 atoms) and 30 min (96 atoms) on 32 vCPUs (Intel Xeon).", "Together these used 39 vCPU-hours.", "Its runs, timed or not, include those on the perfect crystal, but not any shared ones behind its element's energy."]}}